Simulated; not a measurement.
{"formula": "Ca2V2O7", "space_group": "P-1", "property": "surface energy and band edges", "of": {"face": "(1 1 0)", "termination": "2 O, with Ca at 0.17 Å beneath it as cut"}, "method": {"name": "r²SCAN on a slab, with HSE06 for the band edges that are marked so", "program": "dft", "known_error": "In our tests on ten faces, ionisation energies were on average 0.4 eV off in HSE06 and 0.8 in r²SCAN, and up to 1.1 and 1.7 too low (MgO), and seven faces' affinities 0.3 and 0.4 eV off on average, and up to 0.9 and 1.2; the surface energy is untested."}, "notes": ["The band edges are the crystal's own, and leave out the face's states in the gap.", "The cut breaks 16.5 Ca–O (2.34 to 2.50 Å) and 3.3 V–O (1.86 Å) bonds per nm², for the two new faces together.", "The slab is bare and stoichiometric. A learned potential (PET-OMat) chose its cut and starting positions, from which r²SCAN relaxed it, with its middle held. A reconstruction may have been missed.", "The remaining notes are on the crystal's structure and ground state.", "In our tests on thirteen oxides of pentavalent V, the gap in r²SCAN was from 13% narrower than the measured one to 30% wider, and more often wider."], "caution": "Some of these results are doubtful; see the notes after them.", "values": {"surface_energy_J_per_m2": 0.58, "ionisation_energy_eV": 7.46, "electron_affinity_eV": 4.24, "ionisation_energy_hse06_eV": 8.23, "electron_affinity_hse06_eV": 3.68, "gap_at_face_eV": 2.7, "filled_surface_states_above_valence_top_eV": 0.52, "tensile_surface_stress_averaged_over_directions_N_per_m": 0.3, "outer_atoms_move_out_from_slab_middle_A": {"O": {"least": 0.12, "greatest": 0.43}}}, "structure": {"cell": {"a": 6.661, "b": 6.942, "c": 7.023, "alpha": 85.83, "beta": 63.81, "gamma": 82.68}, "sites": [["Ca", "2i", 0.236, 0.448, 0.2374], ["Ca", "2i", 0.244, 0.841, 0.8293], ["V", "2i", 0.2246, 0.9492, 0.3447], ["V", "2i", 0.3021, 0.3335, 0.7337], ["O", "2i", 0.0384, 0.9045, 0.63], ["O", "2i", 0.1402, 0.1809, 0.9214], ["O", "2i", 0.1555, 0.4465, 0.6036], ["O", "2i", 0.2547, 0.7861, 0.1711], ["O", "2i", 0.3643, 0.5061, 0.8603], ["O", "2i", 0.3886, 0.1294, 0.2379], ["O", "2i", 0.4524, 0.8, 0.4364]], "relaxed_in": "r²SCAN", "starting_structure": "a calculated one from the Materials Project", "slab": {"atoms": 110, "thickness_A": 23.8, "surface_cell": {"a": 7.02, "b": 8.99, "gamma": 74.3}}}, "ground_state": {"method": "r²SCAN", "program": "dft", "energy_above_hull_meV_per_atom": 0, "magnetic_order": "none"}, "notes_on_the_results": {"notes": ["Relaxing moves O atoms by up to 2.6 Å, so the values are of a face that has rearranged, and may no longer end as it was cut."]}, "run_times": {"this_property": ["The learned potential PET-OMat, first guess at the structure, which DFT may not use (22 atoms): 11 s on 4 vCPUs (Intel Xeon).", "The learned potential PET-OMat, screening and relaxations of candidate slabs, 3 runs (at most 128 atoms): from 1.7 min (1 face) to 9.0 min (15 faces) on 16 vCPUs (Intel Xeon), summing to 13 min.", "r²SCAN relaxation in a fixed cell, 8 runs (cell with vacuum): from 72 s (44 atoms, 9 k-points, 6 steps) to 9.5 min (110 atoms, 6 k-points, 8 steps) on 16 vCPUs, summing to 32 min.", "r²SCAN single point, 11 runs: from 8 s (22 atoms, 54 k-points) to 98 s (110 atoms, 9 k-points, cell with vacuum) on 16 vCPUs, summing to 7.3 min.", "r²SCAN single point, 4 runs: from 22 s (22 atoms, 45 k-points) to 62 s (44 atoms, 4 k-points, cell with vacuum) on 4 vCPUs (AMD EPYC), summing to 3.2 min.", "r²SCAN single point with band energies, 4 runs (bands at 20 k-points, cell with vacuum): from 68 s (66 atoms, 9 k-points) to 3.9 min (110 atoms, 9 k-points) on 16 vCPUs (AMD EPYC), summing to 7.7 min.", "r²SCAN single point with band energies, 2 runs (22 atoms, bands at 1 k-point): 8 s (3×3×3 k-mesh) and 10 s (36 k-points) on 4 vCPUs (AMD EPYC).", "HSE06 single point with band energies (22 atoms, 3×3×3 k-mesh, bands at 2 k-points): 98 s on 16 vCPUs (AMD EPYC).", "HSE06 single point, 4 runs (4 k-points, cell with vacuum): from 4.3 min (44 atoms) to 40 min (66 atoms) on 16 vCPUs (AMD EPYC), summing to 57 min.", "Together these used 32 vCPU-hours.", "These runs were for 4 cuts of its faces together."]}}